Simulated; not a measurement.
{"formula": "Y6C2Bi3", "space_group": "I4/mmm", "property": "Bader charges", "method": {"name": "r²SCAN+rVV10, with Bader's analysis of the density", "program": "our DFT code", "known_error": "In our tests on over 100 crystals, our DFT code's and VASP's mean charges of an element differed by 0.01 e in the median, and by about 0.3 e at most, in perchlorates, where our DFT code's match a calculation with all the electrons."}, "notes": ["Sites are numbered by element in the order of the structure's list, and are given only where an element's atoms differ by 0.05 e or more.", "A Bader charge is not an oxidation state: in a salt it's usually smaller, and in an alloy it also counts how the atoms share the space.", "Our own script averages the atoms' charges, and gives any maximum of the density on a bond between two like atoms of a non-metal or metalloid to those atoms.", "Electrons between the atoms, as in an electride, count as an atom's unless the density has a maximum there.", "The values leave out spin–orbit coupling."], "structure": {"cell": {"a": 4.765, "c": 25.356}, "sites": [["Y", "4e", 0, 0, 0.3091], ["Y", "8g", 0, 0.5, 0.0848], ["C", "4e", 0, 0, 0.398], ["Bi", "2a", 0, 0, 0], ["Bi", "4e", 0, 0, 0.181]], "relaxed_in": "r²SCAN+rVV10", "starting_structure": "a calculated one from the Alexandria database"}, "values": {"mean_charges_e": {"Y": 1.67, "C": -2.21, "Bi": -1.87}, "charges_of_unlike_sites_e": {"Bi1": -1.93, "Bi2": -1.84}, "mean_basin_volumes_Å3": {"Y": 17.0, "C": 21.0, "Bi": 47.9}}, "ground_state": {"method": "r²SCAN+rVV10", "program": "our DFT code", "energy_above_hull_meV_per_atom": 21, "magnetic_order": "none"}, "run_times": {"this_property": ["Our DFT code, r²SCAN+rVV10 single point with Bader charges (11 atoms, 324 k-points): 31 s on 4 vCPUs (AMD EPYC)."]}}